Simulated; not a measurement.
{"formula": "C16H12F3NO4", "space_group": "P-1", "property": "band gap", "method": {"name": "HSE06, without phonons or spin–orbit coupling, but for the values that name the coupling", "program": "dft", "known_error": ""}, "notes": ["HSE06's band edges were sought on its k-mesh, at points where the ground state's bands lie at or near their edges, and where its own levels pointed to a narrower gap. So a place that symmetry doesn't fix is usually taken from those bands, and is only rough.", "Coordinates of k are in the reciprocal axes of the conventional cell."], "values": {"band_gap_eV": 2.7, "gap_type": "indirect", "valence_top_at": "zone-boundary point k = (0, 0.5, 0)", "conduction_bottom_at": "zone-boundary point k = (0.5, 0.5, 0.5)", "least_direct_gap_eV": 2.85, "least_direct_gap_at": "near k = (0.28, 0.51, 0.23)", "band_gap_with_spin_orbit_eV": 2.7}, "structure": {"cell": {"a": 6.994, "b": 8.404, "c": 12.387, "alpha": 78.86, "beta": 76.9, "gamma": 72.76}, "sites": [["C", "2i", 0.0043, 0.0178, 0.2684], ["C", "2i", 0.0514, 0.111, 0.1596], ["C", "2i", 0.0526, 0.7682, 0.4037], ["C", "2i", 0.0902, 0.3005, 0.9285], ["C", "2i", 0.1097, 0.8506, 0.2998], ["C", "2i", 0.125, 0.3808, 0.8207], ["C", "2i", 0.157, 0.9041, 0.6521], ["C", "2i", 0.1712, 0.0439, 0.0691], ["C", "2i", 0.2069, 0.1363, 0.958], ["C", "2i", 0.211, 0.9932, 0.5501], ["C", "2i", 0.2766, 0.3008, 0.7389], ["C", "2i", 0.2936, 0.3904, 0.6233], ["C", "2i", 0.3583, 0.057, 0.8753], ["C", "2i", 0.3671, 0.3652, 0.2845], ["C", "2i", 0.3937, 0.138, 0.767], ["C", "2i", 0.4275, 0.4191, 0.1565], ["H", "2i", 0.0238, 0.7557, 0.8476], ["H", "2i", 0.0321, 0.6366, 0.0106], ["H", "2i", 0.0328, 0.5057, 0.7962], ["H", "2i", 0.1309, 0.6415, 0.4335], ["H", "2i", 0.1539, 0.214, 0.4451], ["H", "2i", 0.2385, 0.7835, 0.2446], ["H", "2i", 0.2388, 0.7734, 0.6699], ["H", "2i", 0.2469, 0.9101, 0.0764], ["H", "2i", 0.3349, 0.9397, 0.4865], ["H", "2i", 0.4282, 0.3708, 0.4713], ["H", "2i", 0.4477, 0.9297, 0.8966], ["H", "2i", 0.5094, 0.0725, 0.7046], ["O", "2i", 0.1747, 0.525, 0.598], ["O", "2i", 0.2851, 0.2474, 0.3115], ["O", "2i", 0.4178, 0.4449, 0.3439], ["O", "2i", 0.4413, 0.3096, 0.5496], ["N", "2i", 0.1065, 0.1534, 0.5243], ["F", "2i", 0.3254, 0.3713, 0.0947], ["F", "2i", 0.3722, 0.653, 0.8771], ["F", "2i", 0.3997, 0.5861, 0.1294]], "relaxed_in": "r²SCAN+rVV10", "starting_structure": "a measured one from the Crystallography Open Database"}, "ground_state": {"method": "r²SCAN+rVV10", "program": "dft", "energy_above_hull_meV_per_atom": 245, "band_gap_eV": 2.1, "magnetic_order": "none"}, "notes_on_the_results": {"notes": ["Spin–orbit coupling doesn't change the gap in r²SCAN on this structure, and so is taken not to change HSE06's."]}, "run_times": {"this_property": ["HSE06 single point with band energies (72 atoms, 18 k-points, bands at 8 k-points): 43 s on 32 vCPUs (AMD EPYC).", "r²SCAN single point, 2 runs (72 atoms): 7 s (18 k-points) and 40 s (72 k-points) on 16 vCPUs.", "r²SCAN single point with band energies, 3 runs (72 atoms, 18 k-points): from 16 s (bands at 15 k-points) to 27 s (bands at 95 k-points) on 16 vCPUs (AMD EPYC), summing to 68 s.", "r²SCAN+SOC single point with band energies (72 atoms, 18 k-points, with a search for the band edges over many further k-points): 46 s on 16 vCPUs (AMD EPYC).", "Together these used 66 vCPU-minutes.", "Of these, the runs added for a study of the band edges with spin–orbit coupling (methods run: r²SCAN, r²SCAN+SOC) used 43 vCPU-minutes.", "A calculation may also rest on runs that weren't added for it."]}}